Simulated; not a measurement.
{"formula": "Ba3Hf2O7", "space_group": "I4/mmm", "property": "point defect", "of": {"defect": "interstitial H"}, "method": {"name": "DD-RSH-CAM supercell at one k-point, with the atoms held where r²SCAN left them after a search in PBEsol, and corrected for its size", "program": "VASP 6.6.1, with our DFT code for the band gap and the permittivities, and pydefect 0.10.1 for the correction", "known_error": "Hydrogen's levels were 0.13 eV from measured ones on average in eight semiconductors, though in wide gaps it came out deep where a shallow state is also seen."}, "notes": ["Charges from +1 to −1 were calculated, in a supercell of 108 atoms whose images lie 12.5 Å apart. There, at one mean-value k-point, away from Γ, VASP relaxed eleven defect structures with PBEsol, and then, with r²SCAN, the best at each charge that the defect held. A relaxation stops, often at its first step in the second functional, once it is predicted to gain under 4 meV more in the first or 8 meV in the second, and that gain is counted. One that runs out of steps may have up to 50 meV left. The size correction (after Kumagai and Oba) uses a static permittivity of 22 to 34 by axis.", "Only its likeliest places were calculated, so a lower one may have been missed. Only the nearest neighbours are listed, so longer bonds may be left out.", "The remaining notes are on the crystal's structure and ground state.", "The gap in r²SCAN is typically 20 to 30% too narrow, by our tests."], "values": {"host_band_gap_eV": 6.41, "stable_charges": [1, -1], "transition_levels": [{"charges": "+1/-1", "above_valence_band_eV": 4.25, "below_conduction_band_eV": 2.16}]}, "structure": {"cell": {"a": 4.174, "c": 21.815}, "sites": [["Ba", "2a", 0, 0, 0], ["Ba", "4e", 0, 0, 0.1861], ["Hf", "4e", 0, 0, 0.4032], ["O", "2b", 0, 0, 0.5], ["O", "4e", 0, 0, 0.3078], ["O", "8g", 0, 0.5, 0.0958]], "relaxed_in": "r²SCAN", "starting_structure": "a calculated one from the Materials Project"}, "ground_state": {"method": "r²SCAN", "program": "our DFT code", "energy_above_hull_meV_per_atom": 0, "magnetic_order": "none"}, "notes_on_the_results": {"notes": ["VASP then ran DD-RSH-CAM on four of the defect's structures and on the perfect cell, with the atoms held. Those are the states that were stable in r²SCAN or might become so, and the hybrid hasn't tested any other charge. The valence-band top is the perfect cell's highest level, moved by r²SCAN's step from its k-point to the true top, and the gap of 6.4 eV is DD-RSH-CAM's by our DFT code. These values leave out spin–orbit coupling, which narrows the ground state's gap by 0.04 eV. DD-RSH-CAM's share of exact exchange falls from 100% at short range to 24% at long range, which is the inverse of the crystal's electronic permittivity, and is half way between at 0.3 Å. Where a band edge is made of d levels whose shell isn't full, DD-RSH-CAM's gap can be far too wide: by 1 to 3 eV in the monoxides from MnO to NiO (Liu et al., 2020, J. Phys.: Condens. Matter 32, 015502). In our tests it is 0.7 eV too wide in TiO₂, whose shell is empty, and in LiCoO₂, whose cobalt has no moment, it is 6.5 eV where HSE06 gives 4.2.", "As the Fermi level rises through the gap, the defect's charge goes from +1 to −1. (+1/−1) lies 4.25 eV above the valence-band top and 2.16 eV below the conduction-band bottom. It takes more than one electron at once (negative U), and there the charge 0 lies 1.13 eV higher.", "Counting from the valence-band top, the study from r²SCAN's energies, in HSE06's gap of 5.2 eV, has (+1/−1) at 3.27 eV. That puts (+1/−1) 1.92 eV below HSE06's conduction-band bottom.", "At a charge of +1, it has 1 O at 0.96 Å. At a charge of −1, it has 4 Ba at 2.46 Å and 4 O at 2.71 Å."]}, "run_times": {"this_property": ["Our DFT code, r²SCAN DFPT permittivity and Born charges with their ground state (12 atoms, 64 k-points, further k-points of its own for the field's response): 9 s on 16 vCPUs (AMD EPYC).", "Our DFT code, RPA@r²SCAN dielectric matrix at one q-point with its ground state (12 atoms, 9 k-points, 793 empty bands, 150 eV screening cutoff): 16 s on 16 vCPUs (AMD EPYC).", "Our DFT code, DD-RSH-CAM single point (12 atoms, 25 k-points): 14 s on 16 vCPUs (AMD EPYC).", "Our DFT code, DD-RSH-CAM's screened stand-in single point with band energies (12 atoms, 25 k-points, bands at 5 k-points): 32 s on 16 vCPUs (AMD EPYC).", "Our DFT code, r²SCAN single point (12 atoms, 64 k-points): 14 s on 4 vCPUs (AMD EPYC 7R43).", "Our DFT code, HSE06 single point with band energies (12 atoms, 25 k-points, bands at 5 k-points): 24 s on 16 vCPUs (AMD EPYC).", "Our DFT code, r²SCAN single point with band energies (12 atoms, 147 k-points, bands at 4 k-points): 14 s on 4 vCPUs (Intel Xeon Platinum 8488C).", "Our DFT code, r²SCAN DFPT Γ-point phonons, permittivity and Born charges with their ground state (12 atoms, 64 k-points, further k-points of its own for the field's response): 27 s on 16 vCPUs (Intel Xeon).", "pydefect, finite-size charge corrections, 19 runs: 2 to 4 s each on 4 vCPUs (Intel Xeon), summing to 45 s.", "Its runs, timed or not, include those on the perfect crystal, and the semilocal search for the defect's structures."]}}